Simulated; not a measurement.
{"formula": "K2RhH2F8", "space_group": "P2_1/c", "property": "relaxed structure and formation energy", "method": {"name": "r²SCAN", "program": "dft", "known_error": "On oxides and halides in our tests, it missed measured formation enthalpies by 0.07 eV per atom and volumes by 1% on average. Its competing phases and elements may have used any of our builds. Put on one zero, their energies agreed within 0.13 meV per atom in nine of ten, but about one magnetic run in fifty ended in another state."}, "notes": ["A learned potential took the relaxation's first steps, and DFT finished it. No distortion of lower symmetry was looked for, except any that an order of spins or orbitals brings, so the crystal may be unstable against one.", "The hull is built from a list of measured and predicted phases of these elements, in the same method. Most of those were relaxed by a learned potential and then loosely by DFT, which in a few left the potential's cell as it was.", "In our tests the cohesive energies of 22 transition metals missed by 0.4 eV per atom on average, and a compound carries its elements' errors in proportion.", "A label such as F1 counts that element's sites, in the structure's order.", "The formation energy is relative to bcc K, fcc Rh, H₂ molecules and F₂ molecules.", "Our list of phases has no other structure of this formula, so none was compared.", "The calculation leaves out spin–orbit coupling, which is strong on Rh, and can change or remove the moments, and with them the order and any gap.", "r²SCAN can choose the wrong magnetic order, or give one to a crystal that really has none."], "caution": "Some of these results are doubtful; see the notes after them.", "values": {"formation_energy_eV_per_atom": -2.228, "energy_above_hull_meV_per_atom": 0, "cohesive_energy_eV_per_atom": 3.68, "band_gap_eV": 0.76, "gap_is_direct": true, "least_direct_gap_eV": 0.76, "density_g_per_cm3": 3.06, "volume_Å3_per_atom": 13.97, "magnetic_order": "ferromagnetic", "kind_of_order_is_decided_in_this_method": false, "net_moment_μB_per_formula_unit": 1.0, "dimensions_of_bonding": 3, "is_polar": false, "nearest_neighbours_Å": {"H–F": 0.97, "Rh–F": 1.89, "K–F": 2.67}, "neighbours": {"K": "9 F at 2.67 to 2.89 Å", "Rh": "6 F (2 at 1.89, 2 at 1.90 and 2 at 1.97 Å) [RhF₆ octahedron]", "H": "1 F at 0.97 Å, facing 1 F at 1.47 Å (F–H···F 174°)", "F1": "1 H at 1.47 Å (bonded to another atom), 1 Rh at 1.97 Å and 2 K at 2.77 and 2.86 Å", "F2 and F3": "1 Rh at 1.89 to 1.90 Å and 2 K at 2.67 to 2.81 Å", "F4": "1 H at 0.97 Å and 3 K (1 at 2.75, 1 at 2.85 and 1 at 2.89 Å)"}, "shortest_distances_of_other_pairs_Å": {"K–Rh": 3.72}, "lowest_mixture_of_other_formulas": [{"formula": "KH4F5", "space_group": "I4_1/a", "share_of_atoms": 0.385, "formation_energy_eV_per_atom": -2.003, "structure_is_from": "the Materials Project"}, {"formula": "K2RhF6", "space_group": "P-3m1", "share_of_atoms": 0.346, "formation_energy_eV_per_atom": -2.457, "structure_is_from": "the Materials Project"}, {"formula": "KRhF5", "space_group": "P2_12_12_1", "share_of_atoms": 0.269, "formation_energy_eV_per_atom": -2.197, "structure_is_by_analogy": true}], "energy_above_that_mixture_meV_per_atom": -15}, "structure": {"cell": {"a": 5.293, "b": 8.042, "c": 8.538, "beta": 92.15}, "sites": [["K", "4e", 0.4232, 0.1851, 0.709], ["Rh", "2a", 0, 0, 0], ["H", "4e", 0.1405, 0.6664, 0.0545], ["F", "4e", 0.0918, 0.2336, 0.9627], ["F", "4e", 0.1766, 0.0057, 0.1977], ["F", "4e", 0.2974, 0.5685, 0.4022], ["F", "4e", 0.303, 0.6108, 0.0631]], "relaxed_in": "r²SCAN", "before_relaxation": {"source": "a guess, made by putting other elements into another crystal's structure, and relaxing or resizing it with learned potentials", "space_group": "P2_1/c", "cell": {"a": 5.338, "b": 8.071, "c": 8.571, "beta": 92.14}, "sites": [["K", "4e", 0.4144, 0.1863, 0.7031], ["Rh", "2a", 0, 0, 0], ["H", "4e", 0.1513, 0.6731, 0.0576], ["F", "4e", 0.0843, 0.2325, 0.959], ["F", "4e", 0.1854, 0.0065, 0.1941], ["F", "4e", 0.2914, 0.5671, 0.3968], ["F", "4e", 0.3145, 0.62, 0.0616]]}}, "notes_on_the_results": {"notes": ["The lowest orders that were compared lie within 1 meV per magnetic atom of each other, so in this method the crystal would order only below about 10 K, if at all, unless other pairs of spins couple more strongly.", "The relaxed crystal is itself among the listed phases, one built by analogy with a form of K₂CrH₂F₈.", "The magnetic order is undecided, since the lowest states are too close to rank with confidence.", "The gap depends on the order: in r²SCAN and on the same k-points, another state, with opposed spins and no net moment, has a gap that is 0.07 eV wider.", "The band gap is direct, at Γ. Both edges of the gap belong to the minority spin.", "Without a U, the gap in r²SCAN of a compound with moments on an open d shell can be several times too narrow."]}, "run_times": {"relaxation_and_ground_state": ["The learned potential PET-MAD, first guess at the structure, which DFT may not use (26 atoms): 15 s on 4 vCPUs (AMD EPYC).", "r²SCAN single point, 2 runs (26 atoms): 19 s (45 k-points, light settings) and 25 s (24 k-points, spin-polarised) on 4 vCPUs (Intel Xeon).", "r²SCAN single point, 13 runs (spin-polarised): from 5 s (26 atoms, 45 k-points, light settings) to 1.8 min (52 atoms, 64 k-points) on 16 vCPUs, summing to 4.4 min.", "r²SCAN relaxation (26 atoms, 54 k-points, spin-polarised, 6 steps): 37 s on 16 vCPUs (Intel Xeon).", "r²SCAN single point with band energies, 2 runs (26 atoms, 128 k-points, spin-polarised): 26 s (bands at 5 k-points) and 83 s (bands at 124 k-points) on 16 vCPUs (Intel Xeon).", "Together these used 1.9 vCPU-hours."]}}